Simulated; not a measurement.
{"formula": "GdCuS2", "space_group": "P2_1/c", "property": "Bader charges", "method": {"name": "r²SCAN, with Bader's analysis of the density", "program": "our DFT code", "known_error": "In our tests on over 100 crystals, our DFT code's and VASP's mean charges of an element differed by 0.01 e in the median, and by about 0.3 e at most, in perchlorates, where our DFT code's match a calculation with all the electrons."}, "notes": ["Sites are numbered by element in the order of the structure's list, and are given only where an element's atoms differ by 0.05 e or more.", "A Bader charge is not an oxidation state: in a salt it's usually smaller, and in an alloy it also counts how the atoms share the space.", "Our own script averages the atoms' charges, and gives any maximum of the density on a bond between two like atoms of a non-metal or metalloid to those atoms.", "The remaining notes are on the crystal's structure and ground state.", "The gap in r²SCAN is typically 20 to 30% too narrow, by our tests.", "r²SCAN can choose the wrong magnetic order, or give one to a crystal that really has none."], "caution": "The crystal's structure or ground state is in some doubt; see the notes after the results.", "structure": {"cell": {"a": 6.417, "b": 7.047, "c": 6.761, "beta": 97.59}, "sites": [["Gd", "4e", 0.1924, 0.0505, 0.3019], ["Cu", "4e", 0.4188, 0.6579, 0.4464], ["S", "4e", 0.0789, 0.7268, 0.4975], ["S", "4e", 0.412, 0.1153, 0.7209]], "relaxed_in": "r²SCAN", "starting_structure": "a measured one from the Crystallography Open Database"}, "values": {"mean_charges_e": {"Gd": 1.91, "Cu": 0.45, "S": -1.18}, "charges_of_unlike_sites_e": {"S1": -1.22, "S2": -1.14}, "mean_basin_volumes_Å3": {"Gd": 16.3, "Cu": 12.5, "S": 23.5}}, "ground_state": {"method": "r²SCAN", "program": "our DFT code", "energy_above_hull_meV_per_atom": 0, "magnetic_order": "antiferromagnetic", "kind_of_order_is_decided_in_this_method": false}, "notes_on_the_results": {"notes": ["The remaining notes are on the crystal's structure and ground state.", "Learned potentials relaxed some other structures of this formula and put them higher, and DFT didn't calculate them, so one may still be lower.", "The magnetic order is undecided, since the lowest states are too close to rank with confidence.", "The gap depends on the order: in r²SCAN and on the same k-points, another state, with a net moment of 3.5 μB per formula unit, has a gap that is 0.09 eV narrower."]}, "run_times": {"this_property": ["Our DFT code, r²SCAN single point with Bader charges (16 atoms, 126 k-points, spin-polarised): 71 s on 16 vCPUs (AMD EPYC)."]}}